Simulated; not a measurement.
{"material": "amorphous SiO₂/largely crystalline HfO₂ with an oxide layer of 50% B and 50% Sc", "family": "dipole layers between amorphous silica and largely crystalline hafnia", "design": {"dopant": "B", "codopant": "Sc", "share": 50}, "added_cations_1e14_per_cm2": {"B": 3.63, "Sc": 3.63}, "method": "Learned potentials made this structure. NEP89 quenched the two films, and PET-MAD relaxed them, and then, with every mass set to 25 u, melted the middle of the stack at 5000 K, held it at 3200 K for 4.5 ps, cooled it to 1400 K in 9 ps and then to 100 K, and relaxed it. r²SCAN at 500 eV (PAW, Γ point, dipole correction) then relaxed it for up to 12 steps, towards 0.12 eV/Å. Atoms tagged 0 stayed where the potentials put them, and those tagged 2 moved as one body. The undoped stacks' and crystalline oxides' values were calculated beforehand in the DFT code, with the same PAW files. A threshold shift is the vacuum step of a blank, which is the same stack with a layer of HfO₂, less this stack's.", "check_against_measurements": "This method missed its check: for six elements, differences between mean shifts were 0.32 V off, where 0.25 was allowed and predicting no change gives 0.44. That supports a large change's direction, and not its size. The other quantities are unchecked. No measured shift was compared for B. Measured with Sc alone, in other stacks: −0.05 V for a whole film of its oxide, with fixed charge taken out (Adachi et al., ECS Transactions 11(4), 157, 2007).", "limits": "There is no silicon channel, gate metal or fixed charge, and the layer was put at the interface by hand. The potentials have no explicit long-range electrostatics. PET-MAD's energies favour large dipoles more than r²SCAN's do, so it probably exaggerates differences between layers. The slab's free faces can set its gap. The melt's height is fixed by an assumed volume for each oxide, which the added thickness mostly repeats.", "note": "This is one small glass. Its step scatters from glass to glass by 0.6 to 1.2 V, depending on the layer, so only the mean of many is a prediction. A state's shares are as the DFT code divides it among the atoms, and another division would give other shares.", "zero_of_the_shifts": "The blank only adds HfO₂ to HfO₂, which should shift nothing, yet its vacuum step lies 0.26 ± 0.05 V from that of the stack with no layer, for an unknown cause. So the zero of these shifts is unsure by about that much, and those from the blank were mostly more negative than the measured ones. This layer's mean shift is negative from the blank and positive from the stack with no layer, so the calculation doesn't show which way it moves a threshold.", "threshold_shift_of_all_cells_V": {"mean": -0.208, "standard_error": 0.075, "cells": 126, "mean_from_the_stack_with_no_layer": 0.061}, "r2SCAN": {"vacuum_step_hafnia_less_silica_eV": -1.551, "slab_gap_eV": 4.098, "highest_filled_state_shares": {"O": 0.94, "Si": 0.01, "Hf": 0.02, "B": 0.01, "Sc": 0.01}, "lowest_empty_state_shares": {"O": 0.4, "Si": 0.0, "Hf": 0.6, "B": 0.0, "Sc": 0.0}, "threshold_shift_V": -0.452, "largest_force_left_eV_per_angstrom": 0.092, "dopants": {"B": {"effective_coordination_number": 2.68, "oxygen_bond_angstrom": 1.343, "share_of_its_oxygens_on_Si": 0.09, "share_of_its_oxygens_on_Hf": 0.73}, "Sc": {"effective_coordination_number": 5.27, "oxygen_bond_angstrom": 2.086, "share_of_its_oxygens_on_Si": 0.21, "share_of_its_oxygens_on_Hf": 0.79}}, "Si_O_Si_bridges": 42, "oxygens_on_one_Si": 12, "O_O_bonds": 0}, "structure_from_the_learned_potentials": {"cell_angstrom": [10.5, 10.5, 29.0], "elements": "O O Si O Si Si Si O O O O Si O O O O O O O Si O Si O Si O Si Si O O Si O Si O O O O O Si O O Si O Si Si O O Si O O O O Si Si O O O Si O Si O O O O O O O O Si O Si Si O Hf O O Hf O Hf O O Hf O Hf O O O O O Hf Hf O O Hf O O O O Hf O O Hf O O O O O O O Hf Hf O O O O Hf O Hf O Hf Hf O O Hf Hf Hf O O Hf O O Hf O Hf O O O O Hf O Hf O O O O B O Sc B Sc O O B O B Sc O O Sc O O O O O O", "tags": "01110001101101101001010101101101101111000100010111111011000110001001110122111111122221211221121121211211112212212122222112221121222221112211212111111111111111111111", "positions_angstrom": [[1.367, 3.552, 9.033], [1.102, 5.16, 10.967], [6.868, 4.887, 9.548], [4.144, 4.529, 12.031], [2.68, 0.043, 7.238], [1.785, 3.06, 7.537], [7.221, 2.867, 5.922], [4.522, 9.732, 12.835], [8.853, 9.18, 10.887], [1.906, 1.447, 7.47], [6.332, 8.79, 11.21], [4.882, 8.531, 11.847], [5.672, 4.278, 8.625], [10.11, 1.004, 16.711], [4.865, 7.082, 12.579], [3.459, 10.0, 8.584], [2.097, 1.41, 16.507], [0.466, 3.497, 6.612], [2.461, 7.602, 8.563], [6.86, 3.157, 16.59], [6.526, 1.433, 5.52], [10.309, 10.071, 13.467], [8.234, 2.994, 7.274], [7.431, 9.791, 10.575], [9.153, 5.465, 6.544], [5.294, 5.626, 12.021], [0.938, 0.471, 15.92], [6.089, 9.77, 6.754], [0.537, 9.884, 12.008], [4.788, 0.728, 13.408], [8.081, 5.749, 8.862], [10.433, 8.942, 10.83], [10.098, 2.978, 10.918], [5.876, 3.805, 6.135], [5.392, 6.188, 16.657], [0.07, 7.395, 11.186], [6.036, 5.82, 10.612], [1.069, 3.604, 10.612], [10.291, 7.312, 7.857], [7.688, 7.738, 7.332], [4.943, 3.433, 7.445], [7.278, 0.758, 11.229], [8.811, 6.591, 7.665], [9.366, 3.856, 6.392], [3.839, 0.305, 6.09], [3.746, 8.428, 10.709], [5.399, 0.698, 6.487], [2.142, 2.884, 11.586], [9.208, 5.19, 12.047], [6.455, 5.149, 13.147], [8.866, 0.29, 13.289], [0.166, 6.005, 11.986], [8.778, 3.691, 11.549], [5.242, 8.067, 8.544], [7.604, 3.757, 10.43], [5.149, 9.176, 20.399], [3.756, 8.474, 9.116], [8.5, 3.417, 5.002], [6.584, 8.789, 7.922], [4.33, 1.94, 12.452], [10.179, 8.717, 14.297], [1.533, 9.385, 6.941], [3.312, 3.668, 7.235], [7.314, 9.8, 8.971], [6.373, 0.953, 13.685], [0.505, 9.265, 9.334], [5.182, 1.82, 7.677], [7.678, 1.207, 12.751], [6.581, 9.024, 18.118], [3.351, 3.218, 12.607], [1.046, 8.33, 8.12], [2.966, 3.509, 14.178], [8.485, 9.606, 22.464], [4.987, 0.542, 23.991], [7.814, 1.855, 16.435], [8.313, 0.03, 17.627], [4.802, 8.193, 15.581], [5.02, 5.103, 18.479], [8.494, 9.085, 20.306], [8.146, 9.406, 16.04], [10.22, 2.996, 19.906], [10.233, 5.474, 22.182], [1.481, 4.355, 22.468], [3.235, 0.218, 22.179], [3.234, 5.466, 22.173], [1.6, 7.542, 18.864], [10.235, 0.223, 22.171], [1.263, 1.655, 20.037], [1.287, 5.497, 18.163], [6.735, 6.942, 23.564], [1.483, 0.54, 23.992], [3.961, 3.336, 18.105], [3.315, 2.665, 19.895], [1.48, 2.982, 23.942], [5.466, 3.196, 15.86], [1.487, 9.457, 16.203], [4.98, 2.984, 23.946], [9.678, 3.01, 16.246], [3.233, 2.94, 21.986], [8.163, 2.758, 12.74], [6.971, 2.441, 19.91], [8.482, 5.794, 23.998], [8.414, 6.918, 17.047], [1.271, 9.747, 20.26], [1.553, 4.198, 20.013], [3.38, 6.281, 18.511], [10.234, 8.197, 21.985], [6.734, 8.195, 21.981], [8.37, 5.421, 18.258], [10.235, 6.944, 23.57], [4.984, 5.792, 23.987], [6.691, 3.654, 18.213], [10.235, 2.947, 21.984], [8.894, 1.63, 19.407], [3.235, 6.939, 23.56], [3.234, 8.191, 21.977], [10.236, 1.69, 23.566], [6.736, 0.223, 22.174], [6.735, 1.688, 23.569], [3.463, 2.772, 16.074], [6.76, 0.899, 18.656], [8.486, 0.54, 23.992], [1.484, 9.605, 22.463], [3.235, 1.689, 23.57], [3.546, 9.696, 16.108], [2.116, 4.221, 16.772], [8.484, 8.236, 23.937], [4.995, 10.434, 18.889], [4.984, 8.234, 23.935], [8.486, 2.982, 23.939], [4.984, 4.351, 22.467], [6.735, 5.47, 22.176], [8.485, 4.357, 22.469], [3.348, 6.286, 15.314], [3.85, 0.756, 14.716], [8.45, 4.066, 20.277], [1.486, 8.234, 23.936], [4.986, 9.605, 22.463], [5.06, 1.64, 20.185], [10.305, 8.308, 19.735], [1.486, 5.793, 23.993], [3.606, 8.687, 18.037], [6.729, 2.944, 21.988], [0.132, 3.736, 14.857], [2.918, 7.625, 18.51], [4.59, 0.516, 17.029], [9.999, 8.105, 16.139], [4.439, 6.804, 15.819], [1.585, 5.254, 14.958], [7.463, 7.003, 14.519], [9.919, 6.336, 19.223], [1.811, 0.41, 19.808], [6.681, 6.173, 19.142], [7.024, 6.064, 13.855], [6.83, 7.956, 16.364], [9.85, 9.183, 18.028], [8.027, 4.307, 16.303], [6.76, 8.099, 19.935], [0.608, 6.382, 16.51], [4.84, 4.252, 20.315], [0.703, 0.649, 14.332], [10.102, 3.987, 18.024], [0.836, 6.138, 13.407], [3.026, 0.602, 19.237]]}, "structure_after_r2SCAN": {"cell_angstrom": [10.5, 10.5, 29.0], "elements": "O O Si O Si Si Si O O O O Si O O O O O O O Si O Si O Si O Si Si O O Si O Si O O O O O Si O O Si O Si Si O O Si O O O O Si Si O O O Si O Si O O O O O O O O Si O Si Si O Hf O O Hf O Hf O O Hf O Hf O O O O O Hf Hf O O Hf O O O O Hf O O Hf O O O O O O O Hf Hf O O O O Hf O Hf O Hf Hf O O Hf Hf Hf O O Hf O O Hf O Hf O O O O Hf O Hf O O O O B O Sc B Sc O O B O B Sc O O Sc O O O O O O", "tags": "01110001101101101001010101101101101111000100010111111011000110001001110122111111122221211221121121211211112212212122222112221121222221112211212111111111111111111111", "positions_angstrom": [[1.367, 3.552, 9.033], [1.16, 5.197, 10.941], [6.87, 4.899, 9.557], [4.204, 4.631, 12.059], [2.68, 0.043, 7.238], [1.785, 3.06, 7.537], [7.221, 2.867, 5.922], [4.513, 9.836, 12.802], [8.876, 9.14, 10.89], [1.906, 1.447, 7.47], [6.345, 8.886, 11.225], [4.895, 8.613, 11.844], [5.672, 4.278, 8.625], [10.314, 1.112, 16.709], [4.926, 7.175, 12.597], [3.459, 10.0, 8.584], [2.299, 1.476, 16.49], [0.466, 3.497, 6.612], [2.461, 7.602, 8.563], [7.095, 3.29, 16.574], [6.526, 1.433, 5.52], [10.441, 10.133, 13.463], [8.234, 2.994, 7.274], [7.486, 9.818, 10.568], [9.153, 5.465, 6.544], [5.356, 5.722, 12.038], [1.119, 0.566, 15.898], [6.089, 9.77, 6.754], [0.593, 9.936, 11.974], [4.896, 0.803, 13.385], [8.081, 5.749, 8.862], [10.464, 8.958, 10.842], [10.157, 3.02, 10.948], [5.876, 3.805, 6.135], [5.567, 6.341, 16.685], [0.147, 7.429, 11.238], [6.056, 5.865, 10.602], [1.13, 3.633, 10.624], [10.291, 7.312, 7.857], [7.688, 7.738, 7.332], [4.943, 3.433, 7.445], [7.435, 0.803, 11.204], [8.811, 6.591, 7.665], [9.366, 3.856, 6.392], [3.839, 0.305, 6.09], [3.761, 8.454, 10.71], [5.399, 0.698, 6.487], [2.221, 2.96, 11.625], [9.298, 5.228, 12.084], [6.538, 5.264, 13.149], [9.001, 0.358, 13.309], [0.267, 6.029, 12.006], [8.84, 3.745, 11.567], [5.242, 8.067, 8.544], [7.64, 3.812, 10.468], [5.421, 9.271, 20.412], [3.756, 8.474, 9.116], [8.5, 3.417, 5.002], [6.584, 8.789, 7.922], [4.454, 2.039, 12.451], [10.341, 8.781, 14.302], [1.533, 9.385, 6.941], [3.312, 3.668, 7.235], [7.314, 9.8, 8.971], [6.489, 0.945, 13.64], [0.505, 9.265, 9.334], [5.182, 1.82, 7.677], [7.804, 1.24, 12.736], [6.832, 9.155, 18.135], [3.451, 3.299, 12.627], [1.046, 8.33, 8.12], [3.143, 3.586, 14.216], [8.762, 9.663, 22.485], [5.264, 0.599, 24.012], [8.029, 1.98, 16.418], [8.534, 0.154, 17.628], [4.999, 8.356, 15.605], [5.255, 5.212, 18.492], [8.753, 9.184, 20.345], [8.368, 9.53, 16.039], [10.465, 3.089, 19.918], [10.51, 5.531, 22.203], [1.758, 4.412, 22.489], [3.512, 0.275, 22.2], [3.511, 5.522, 22.194], [1.808, 7.652, 18.808], [10.512, 0.28, 22.192], [1.498, 1.735, 20.013], [1.52, 5.587, 18.171], [7.012, 6.998, 23.585], [1.76, 0.597, 24.013], [4.206, 3.429, 18.129], [3.576, 2.747, 19.919], [1.758, 3.039, 23.963], [5.685, 3.344, 15.867], [1.651, 9.553, 16.213], [5.257, 3.041, 23.967], [9.902, 3.127, 16.27], [3.51, 2.997, 22.007], [8.232, 2.808, 12.757], [7.201, 2.577, 19.906], [8.759, 5.851, 24.019], [8.604, 7.046, 17.041], [1.541, 9.829, 20.279], [1.804, 4.283, 20.028], [3.617, 6.392, 18.59], [10.511, 8.254, 22.006], [7.011, 8.252, 22.002], [8.606, 5.548, 18.248], [10.512, 7.001, 23.591], [5.262, 5.849, 24.008], [6.941, 3.784, 18.198], [10.512, 3.004, 22.005], [9.132, 1.743, 19.396], [3.512, 6.996, 23.582], [3.512, 8.248, 21.998], [10.513, 1.747, 23.587], [7.013, 0.28, 22.195], [7.012, 1.745, 23.59], [3.7, 2.838, 16.107], [6.982, 1.062, 18.62], [8.763, 0.598, 24.013], [1.761, 9.662, 22.484], [3.512, 1.746, 23.591], [3.718, 9.834, 16.155], [2.354, 4.309, 16.792], [8.761, 8.293, 23.958], [5.262, 10.542, 18.905], [5.261, 8.29, 23.956], [8.764, 3.039, 23.96], [5.261, 4.408, 22.488], [7.012, 5.527, 22.197], [8.762, 4.414, 22.49], [3.497, 6.486, 15.388], [4.04, 0.866, 14.743], [8.704, 4.154, 20.311], [1.764, 8.291, 23.957], [5.263, 9.662, 22.484], [5.322, 1.726, 20.216], [10.553, 8.419, 19.744], [1.764, 5.85, 24.014], [3.826, 8.79, 18.044], [7.006, 3.0, 22.01], [0.363, 3.796, 14.873], [3.143, 7.724, 18.517], [4.758, 0.668, 17.069], [10.214, 8.196, 16.164], [4.617, 6.977, 15.865], [1.799, 5.344, 14.975], [7.589, 7.113, 14.492], [10.127, 6.463, 19.236], [2.068, 0.496, 19.824], [6.917, 6.276, 19.148], [7.146, 6.171, 13.834], [7.029, 8.104, 16.348], [10.046, 9.287, 18.054], [8.263, 4.436, 16.282], [7.025, 8.194, 19.951], [0.792, 6.435, 16.523], [5.136, 4.321, 20.324], [0.872, 0.703, 14.307], [10.336, 4.105, 18.048], [0.985, 6.143, 13.407], [3.296, 0.689, 19.287]]}, "run_times": ["melt and quench of 2 cells with the learned potential PET-MAD, 64 runs (164 atoms): 2,344 to 6,112 s each on 4 vCPUs (AMD EPYC, Intel Xeon).", "r²SCAN relaxation, 128 runs (164 atoms): 100 to 1,274 s each on 16 vCPUs (AMD EPYC, Intel Xeon).", "HSE06 single point, 4 runs (164 atoms): 484 to 896 s each on 16 vCPUs (AMD EPYC, Intel Xeon)."]}